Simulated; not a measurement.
{"formula": "NiPdPt2", "space_group": "R-3m", "property": "magnetocrystalline anisotropy and orbital moments", "method": {"name": "r²SCAN with spin–orbit coupling, in the projected form, by second variation, summed by tetrahedra", "program": "dft", "known_error": "On 20 ferromagnetic metals in our tests, given their measured structures and orders, it had the measured easy direction for 16 and the anisotropy constant within a factor of two for 10, but another order can reverse its sign. r²SCAN has no unique form for spins that can tilt. On 60 random magnets with small cells, in the DFT code but with smearing, older PAW data and coarser k-meshes, the spin–orbit part in its multicollinear form, which we trust less, differed from the projected form's by a median of 21%, and had the other sign for 6. In the projected form, second variation came within 10% of self-consistent runs for 56 of the 58 of those that had both."}, "notes": ["The anisotropy field is 2K/M, the magnetic hardness is √(K/μ₀M²), and the bound on the energy product is for a coercivity as large as that field.", "With so heavy an element, second variation can be a third off a self-consistent result.", "The anisotropy is for 0 K, and includes the dipolar energy. We haven't tested the orbital moments against measurements.", "The remaining notes are on the crystal's structure and ground state.", "r²SCAN can give a metal moments that are too large, or that the real one lacks, and can choose the wrong order."], "structure": {"cell": {"a": 2.737, "c": 26.43}, "sites": [["Ni", "3a", 0, 0, 0], ["Pd", "3b", 0, 0, 0.5], ["Pt", "6c", 0, 0, 0.2556]], "relaxed_in": "r²SCAN", "starting_structure": "a calculated one from the Alexandria database"}, "values": {"anisotropy_constant_MJ_per_m3": 5.28, "anisotropy_energy_meV_per_magnetic_atom": 1.9, "easy_axis": "c", "direction_is_clear_of_the_k_point_error": true, "anisotropy_field_T": 35, "magnetic_hardness_parameter": 6.7, "bound_on_the_energy_product_kJ_per_m3": 29, "spin_magnetisation_T": 0.38, "orbital_moments_μB": {"spins along c": {"Ni": 0.044, "Pd": 0.038, "Pt": 0.042}, "spins along a": {"Ni": -0.001, "Pd": 0.009, "Pt": 0.078}}}, "ground_state": {"method": "r²SCAN", "program": "dft", "energy_above_hull_meV_per_atom": 0, "magnetic_order": "ferromagnetic"}, "notes_on_the_results": {"notes": ["Spin–orbit coupling is added to the collinear state by second variation. In r²SCAN the spin moments within atomic spheres are Ni 1.15, Pd 0.31, Pt 0.26 μB. The magnetic atoms are taken to be those of Ni.", "The easy axis is c. Spins at right angles to it, along a, cost 1.88 meV per magnetic atom more, so K = 5.28 MJ/m³, to within about 0.25 from the k-points and how they are summed.", "In meV per magnetic atom, the energy along a less that along c is made of +2.07 from spin–orbit coupling in second variation with smearing, −0.18 from removing the smearing and −0.01 from the dipolar fields between the atoms (without a sample's shape). Half the change in each element's spin–orbit energy is Ni +0.67, Pd −0.25, Pt +2.00. That splits what two elements cause together equally between them, and would add up to the first part if second order were exact.", "Orbital moments are means over a site's atoms, projected on orthogonalised (Löwdin) atomic orbitals, in second variation, and positive where parallel to the atom's spin.", "The dipolar part is summed over the spin density of the run without spin–orbit coupling. It leaves out each atom's field on itself, taking an atom to be all the points that lie nearest to it.", "In its projected form, r²SCAN sees the spin density only along the direction that is being tested, so a tilt of the spins away from that direction has no exchange field.", "The finest k-mesh has 6,272 points. The directions' energies are summed on it by tetrahedra, which have no smearing but converge more slowly with the k-mesh. The density, the spin and orbital moments and the elements' shares have a Gaussian smearing of 0.1 eV. The PAW data and the cutoff, of 627 eV, are the defaults of the DFT code."]}, "run_times": {"this_property": ["r²SCAN single point (4 atoms, 784 k-points, spin-polarised): 22 s on 4 vCPUs (Intel Xeon).", "NumPy and SciPy, dipolar sum over the spin density: 2 s on 4 vCPUs (Intel Xeon).", "r²SCAN single point with force-theorem magnetic anisotropy, continued from the converged state (4 atoms, 784 k-points, 6,272-point k-mesh for the non-self-consistent bands, spin-polarised): 3.1 min on 4 vCPUs (Intel Xeon).", "Together these used 14 vCPU-minutes."]}}